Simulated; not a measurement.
{"formula": "C14H9CuNO5", "space_group": "P2_1", "property": "surface energy and band edges", "of": {"face": "(0 1 0)", "terminations": ["H (out of C2H2), with H at 0.34 Å, CO (out of C2O3) at 0.76 Å, C at 0.96 Å, H at 1.05 Å, O (out of CO) at 1.42 Å, C2H (out of C3H2) at 1.56 Å, 2 C (out of C2H) at 1.99 Å, COH at 2.25 Å, C2H (out of C2H2) at 2.61 Å and N at 2.78 Å beneath it as cut", "H (out of C2H2), with H at 0.49 Å, H (out of C2H) at 0.57 Å, CH (out of C3H2) at 0.94 Å, C (out of CO) at 1.18 Å, C at 1.35 Å, CO2 (out of C2O3) at 1.80 Å, Cu at 1.95 Å, C at 2.35 Å, N at 2.44 Å, C2H (out of C2H2) at 2.63 Å and COH at 2.97 Å beneath it as cut"]}, "method": {"name": "r²SCAN+rVV10 on a slab", "program": "dft"}, "notes": ["The cut isn't flat, but goes round some atoms.", "The slab's two sides differ, so its energy and stress are their means, and any pair of numbers is in the order of the terminations.", "The slab is bare and stoichiometric. A learned potential (PET-OMat) chose its cut.", "The remaining notes are on the crystal's structure and ground state.", "r²SCAN binds monovalent Cu in oxides too weakly against divalent Cu and the metal, by about 0.1 eV for each Cu atom in our test against measurement. So it makes Cu₂O unstable against CuO and Cu, though the real one is stable.", "Without a U, the gap in r²SCAN+rVV10 of a compound with moments on an open d shell can be several times too narrow.", "r²SCAN+rVV10 can choose the wrong magnetic order, or give one to a crystal that really has none."], "caution": "Some of these results are doubtful; see the notes after them.", "values": {"mean_surface_energy_J_per_m2": null, "ionisation_energy_eV": null, "electron_affinity_eV": null}, "structure": {"cell": {"a": 8.053, "b": 5.285, "c": 13.422, "beta": 98.33}, "sites": [["N", "2a", 0.0916, 0.0047, 0.2306], ["H", "2a", -0.0179, 0.7266, 0.3062], ["H", "2a", 0.0454, 0.5309, 0.0346], ["H", "2a", 0.0561, 0.2339, 0.4104], ["H", "2a", 0.1425, 0.5993, 0.7348], ["H", "2a", 0.1772, 0.9656, 0.8537], ["H", "2a", 0.1735, 0.3325, 0.5845], ["H", "2a", 0.1836, 0.6502, 0.2764], ["H", "2a", 0.3402, 0.5432, 0.4305], ["H", "2a", 0.4446, 0.6349, 0.6103], ["Cu", "2a", 0.4519, 0.4124, 0.8669], ["C", "2a", 0.047, 0.6523, 0.7801], ["C", "2a", 0.0657, 0.8495, 0.847], ["C", "2a", 0.0578, 0.3844, 0.0916], ["C", "2a", 0.1089, 0.7982, 0.3046], ["C", "2a", 0.1419, 0.1005, 0.4526], ["C", "2a", 0.188, 0.8775, 0.4085], ["C", "2a", 0.1965, 0.2281, 0.098], ["C", "2a", 0.2055, 0.1556, 0.5517], ["C", "2a", 0.2213, 0.0372, 0.1736], ["C", "2a", 0.3009, 0.7142, 0.4651], ["C", "2a", 0.312, 0.987, 0.6099], ["C", "2a", 0.3092, 0.2459, 0.0205], ["C", "2a", 0.3605, 0.7655, 0.5654], ["C", "2a", 0.3749, 0.0434, 0.7187], ["O", "2a", 0.263, 0.388, 0.9455], ["O", "2a", 0.3302, 0.2624, 0.7487], ["O", "2a", 0.3447, 0.8911, 0.1932], ["O", "2a", 0.4411, 0.1152, 0.0247], ["O", "2a", 0.4587, 0.8853, 0.772]], "relaxed_in": "r²SCAN+rVV10", "starting_structure": "a measured one from the Crystallography Open Database", "slab": {"atoms": 180, "thickness_A": 15.9, "surface_cell": {"a": 8.05, "b": 13.42, "gamma": 98.3}}}, "ground_state": {"method": "r²SCAN+rVV10", "program": "dft", "energy_above_hull_meV_per_atom": 222, "magnetic_order": "ferromagnetic", "kind_of_order_is_decided_in_this_method": false}, "notes_on_the_results": {"notes": ["As cut, the slab has an electric field inside, from a polar cut or from charge that passes between its sides, and it wasn't relaxed. Another termination of this face needn't have one. Such a field tilts a slab's levels, and makes its energy depend on its thickness. So its figures are unreliable, and none is given as a value.", "The cut breaks 1.9 Cu–O (1.91 to 1.98 Å) bonds per nm², besides 0.9 Cu–O (2.65 Å) contacts, for the two new faces together.", "The remaining notes are on the crystal's structure and ground state.", "The magnetic order is undecided, since the lowest states are too close to rank with confidence."], "on_the_method": {"known_error": "None applies, since it gives no value."}}, "run_times": {"this_property": ["The learned potential PET-OMat, first guess at the structure, which DFT may not use (60 atoms): 46 s on 4 vCPUs (AMD EPYC).", "The learned potential PET-OMat, screening and relaxations of candidate slabs, 8 runs: from 10 s (at most 96 atoms) to 21 min (at most 200 atoms, 11 faces) on 16 vCPUs (AMD EPYC), summing to 49 min.", "r²SCAN+rVV10 relaxation in a fixed cell, 4 runs (8 k-points, spin-polarised, cell with vacuum): from 2.3 min (120 atoms, 9 steps) to 3.6 min (120 atoms, 16 steps) on 16 vCPUs (AMD EPYC), summing to 13 min.", "r²SCAN+rVV10 single point, 18 runs (spin-polarised): from 19 s (60 atoms, 30 k-points) to 15 min (180 atoms, 35 k-points, cell with vacuum) on 16 vCPUs (AMD EPYC), summing to 66 min.", "r²SCAN+rVV10 single point, 2 runs (300 atoms, 30 k-points, spin-polarised, cell with vacuum): 33 to 38 min each on 32 vCPUs (Intel Xeon).", "r²SCAN+rVV10 single point with band energies, 3 runs (spin-polarised): from 21 s (60 atoms, 18 k-points, bands at 1 k-point) to 4.4 min (180 atoms, 8 k-points, bands at 18 k-points, cell with vacuum) on 16 vCPUs (AMD EPYC), summing to 8.9 min.", "HSE06 single point with band energies (60 atoms, 18 k-points, bands at 3 k-points, spin-polarised): 76 s on 32 vCPUs (AMD EPYC).", "HSE06 single point, 2 runs (120 atoms, 3 k-points, spin-polarised, cell with vacuum): 3.0 to 3.1 min each on 16 vCPUs (AMD EPYC).", "Together these used 77 vCPU-hours.", "These runs were for 6 cuts of its faces together."]}}